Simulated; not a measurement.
{"formula": "Fe5IrPt2", "space_group": "I4/mmm", "property": "magnetic moments under pressure", "method": {"name": "r²SCAN, from cells of slightly less and more volume with the shape and atoms relaxed, at 0 K", "program": "dft", "known_error": "In our tests of r²SCAN on three strongly magnetic metals, the net moment's fall with pressure was within 12% of the measured one in two of them, but three times too small in YFe₂, and in 29 crystals whose d ln m/d ln V was 1 or more, another meta-GGA found no magnetic order in half, and typically differed by a factor of two in the rest."}, "notes": ["The values leave out spin–orbit coupling.", "The remaining notes are on the crystal's structure and ground state.", "r²SCAN puts the magnetic metals Cr, Fe and Co too low in energy beside many of their compounds, so one that has been made can seem unstable, most of all where that element is among its competing phases.", "The magnetic orders were compared without spin–orbit coupling, which is strong on Ir, and can change which is lowest.", "r²SCAN can give a metal moments that are too large, or that the real one lacks, and can choose the wrong order."], "structure": {"cell": {"a": 5.665, "c": 6.721}, "sites": [["Fe", "2a", 0, 0, 0], ["Fe", "8f", 0.25, 0.25, 0.25], ["Ir", "2b", 0, 0, 0.5], ["Pt", "4c", 0, 0.5, 0]], "relaxed_in": "r²SCAN", "starting_structure": "a calculated one from the Alexandria database"}, "values": {"log_moment_slope_with_log_volume": 0.41, "hydrostatic_bulk_modulus_GPa": 206}, "ground_state": {"method": "r²SCAN", "program": "dft", "energy_above_hull_meV_per_atom": 54, "magnetic_order": "ferromagnetic"}, "notes_on_the_results": {"notes": ["With 2% less and more volume (steps of 0.02 in ln V), and the shape and atoms relaxed, in the same magnetic order, the pressure changes by +4.34 and −3.91 GPa, which is a bulk modulus of 206 GPa. Each 1% of volume changes a by 0.25% and c by 0.51%.", "The integral of the spin density's size, which is 2.31 μB per atom, changes by −0.80% when squeezed and by +0.83% when stretched, so d ln m/d ln V is 0.41. The net moment changes by −0.117 and +0.125 μB per formula unit."]}, "run_times": {"this_property": ["r²SCAN relaxation in a fixed cell, 7 runs (8 atoms, 864 k-points, spin-polarised, 1 step): 12 to 19 s each on 16 vCPUs, summing to 1.7 min."]}}